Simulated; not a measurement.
{"formula": "BaCaZnP2", "space_group": "Cmc2_1", "property": "Seebeck coefficient against doping and temperature", "of": {"carriers": "holes"}, "method": {"name": "Boltzmann equation at a constant relaxation time, on r²SCAN's bands with spin–orbit coupling and without rVV10", "program": "The DFT code and BoltzTraP2 26.3.1", "known_error": "In our tests on 18 doped crystals with gaps under 1 eV in r²SCAN, it missed 76 measured coefficients by 24 μV/K in the median, and nine in ten by under 100. Our checks add no k-points between the lines that a note describes, so a value can occasionally be off by several times what they show, above all where many bands cross near an edge, as in a supercell."}, "notes": ["Each mass is that of one parabolic band with as many holes and the same conductivity or Seebeck coefficient. Those are of the holes alone, and count the undoped crystal's own among them.", "The values without an axis are for grains of all orientations side by side.", "While one sign of carrier conducts, the coefficient depends on how the relaxation time changes with energy, and not on its length. The second set of values has scattering in proportion to the density of states, which in doped crystals missed measurements by more, nearly always falling short, and sometimes had the wrong sign.", "The highest power factor is sought among the dopings of 10¹⁷ to 10²¹ per cm³ that give the coefficient the carriers' own sign, and leave the Fermi level within 0.5 eV of the gap.", "Doping only moves the Fermi level in the static crystal's bands, which is crude at 10²¹ per cm³. Phonon drag and polarons are left out, and whether the crystal can be so doped or so heated isn't calculated."], "caution": "Some of these results are doubtful; see the notes after them.", "values": {"net_doping_per_cm3": [1e+18, 1e+19, 1e+20, 1e+21], "seebeck_coefficient_microvolt_per_K": {"300 K": [502, 311, 150, 39], "600 K": [613, 416, 227, 75], "900 K": [440, 466, 276, 106]}, "seebeck_coefficient_with_scattering_by_density_of_states_microvolt_per_K": {"300 K": [408, 218, 84, 14], "600 K": [531, 337, 162, 36], "900 K": [61, 390, 213, 58]}, "seebeck_coefficient_by_axis_microvolt_per_K": {"a": {"300 K": [513, 320, 152, 44], "600 K": [620, 424, 234, 85], "900 K": [266, 474, 287, 119]}, "b": {"300 K": [488, 294, 129, 72], "600 K": [616, 420, 239, 112], "900 K": [470, 495, 308, 140]}, "c": {"300 K": [499, 309, 152, 27], "600 K": [608, 411, 221, 57], "900 K": [575, 456, 262, 85]}}, "conductivity_over_relaxation_time_1e18_per_ohm_m_s": {"300 K": [0.047, 0.46, 4.4, 34], "600 K": [0.042, 0.41, 4.0, 32], "900 K": [0.049, 0.37, 3.7, 30]}, "conductivity_over_relaxation_time_by_axis_1e18_per_ohm_m_s": {"a": {"300 K": [0.042, 0.42, 4.2, 36], "600 K": [0.04, 0.4, 3.9, 35], "900 K": [0.059, 0.38, 3.7, 34]}, "b": {"300 K": [0.015, 0.15, 1.3, 13], "600 K": [0.013, 0.12, 1.2, 13], "900 K": [0.016, 0.12, 1.2, 13]}, "c": {"300 K": [0.082, 0.81, 7.6, 52], "600 K": [0.072, 0.72, 6.9, 49], "900 K": [0.073, 0.62, 6.0, 44]}}, "undoped_seebeck_coefficient_microvolt_per_K": {"600 K": -202, "900 K": -141}, "undoped_seebeck_coefficient_with_scattering_by_density_of_states_microvolt_per_K": {"600 K": -591, "900 K": -417}, "undoped_seebeck_coefficient_by_axis_microvolt_per_K": {"a": {"600 K": -503, "900 K": -355}, "b": {"600 K": -243, "900 K": -116}, "c": {"600 K": 368, "900 K": 268}}, "undoped_conductivity_over_relaxation_time_1e18_per_ohm_m_s": {"600 K": 0.0012, "900 K": 0.037}, "undoped_conductivity_over_relaxation_time_by_axis_1e18_per_ohm_m_s": {"a": {"600 K": 0.0021, "900 K": 0.066}, "b": {"600 K": 0.0004, "900 K": 0.012}, "c": {"600 K": 0.0012, "900 K": 0.034}}, "undoped_carriers_of_each_sign_per_cm3": {"600 K": 1.1e+16, "900 K": 3.6e+17}, "fermi_level_below_the_valence_band_top_eV": {"300 K": [-0.08, -0.01, 0.07, 0.27], "600 K": [-0.23, -0.11, 0.03, 0.25], "900 K": [-0.39, -0.22, -0.03, 0.23]}, "conductivity_mass_in_electron_masses": {"300 K": [0.6, 0.61, 0.64, 0.84], "600 K": [0.68, 0.68, 0.7, 0.87], "900 K": [0.75, 0.76, 0.77, 0.92]}, "seebeck_mass_in_electron_masses": {"300 K": [1.1, 1.1, 1.3, 1.3], "600 K": [1.3, 1.3, 1.3, 1.3], "900 K": [1.3, 1.3, 1.3, 1.3]}, "highest_power_factor_over_relaxation_time_1e10_W_per_m_K2_s": {"300 K": 10, "600 K": 24, "900 K": 38}, "doping_at_that_power_factor_per_cm3": {"300 K": 2e+20, "600 K": 3e+20, "900 K": 4e+20}, "seebeck_coefficient_at_that_power_factor_microvolt_per_K": {"300 K": 123, "600 K": 152, "900 K": 159}, "gap_of_these_bands_eV": 0.86}, "structure": {"cell": {"a": 4.205, "b": 16.826, "c": 6.932}, "sites": [["Ba", "4a", 0, 0.2021, 0], ["Ca", "4a", 0, 0.0251, 0.2988], ["Zn", "4a", 0, 0.4114, 0.1404], ["P", "4a", 0, 0.1563, 0.5543], ["P", "4a", 0, 0.446, 0.5078]], "relaxed_in": "r²SCAN+rVV10", "starting_structure": "a calculated one from the Open Quantum Materials Database"}, "ground_state": {"method": "r²SCAN+rVV10", "program": "dft", "energy_above_hull_meV_per_atom": 0, "magnetic_order": "none"}, "notes_on_the_results": {"notes": ["The undoped crystal's own electrons and holes change the coefficient by 10 μV/K or more up to 10¹⁸ per cm³ at 900 K, and the second set's often at heavier doping and lower temperature too. Those values hang on the gap, and on giving electrons and holes the same relaxation time. r²SCAN usually makes a gap too narrow. HSE06 gives these bands a gap of 1.18 eV.", "The bands have a gap of 0.86 eV, against a gap of 0.87 eV without spin–orbit coupling.", "Within 0.3 eV of their top, the valence bands have maxima at Γ (one valley), at Γ (one valley, 0.04 eV lower) and at Γ (one valley, 0.23 eV lower).", "The sums count the calculated bands' states within 1.2 eV of the band edges, with BoltzTraP2's limit on the Fermi function's argument (fd._FD_XMAX) set to 60. For the second set, our script finds the mean squared velocity at each energy in bins of 0.005 meV, on up to eight randomly shifted k-meshes.", "BoltzTraP2 interpolated the bands from 341 k-points that symmetry leaves distinct, and misses further points near the edges by about 1 meV. The crystal's lattice planes lie up to 8.4 Å apart, so each k-point near a band edge was put on a line of 12 across the zone, at right angles to those planes. As a check, the sums were repeated with lines of half as many, and with a Fourier series that is smoother from one line to the next, each time with other random shifts. That changes the given tables of Seebeck coefficients and conductivities by 3% or less, with a coefficient's size taken as at least 86 μV/K and at most 500.", "The undoped values hang on the gap, and the coefficient above all on the assumption that electrons and holes have the same relaxation time. At 600 K they hold only for a perfect crystal, since a real one's defects can outnumber so few carriers. At 300 K so few carriers cross the gap that they aren't given.", "The remaining notes are on the crystal's structure and ground state.", "At its size, the gap in r²SCAN+rVV10 is typically 20 to 40% too narrow, by our tests, and can be under half the real one."]}, "run_times": {"this_property": ["r²SCAN single point, 2 runs (10 atoms): 11 s (48 k-points) and 21 s (162 k-points) on 4 vCPUs (AMD EPYC).", "r²SCAN single point with band energies (10 atoms, 135 k-points, bands at 99 k-points): 15 s on 16 vCPUs (AMD EPYC).", "r²SCAN single point with band energies (10 atoms, 135 k-points, bands at 8 k-points): 18 s on 4 vCPUs (AMD EPYC).", "r²SCAN+SOC single point with band energies, 3 runs (10 atoms, 120 k-points): from 23 s (bands at 85 k-points) to 47 s (bands at 40 k-points) on 16 vCPUs, summing to 97 s.", "r²SCAN+SOC single point with band energies (10 atoms, 120 k-points, bands at 145 k-points): 71 s on 16 vCPUs (Intel Xeon).", "BoltzTraP2, band interpolation and Boltzmann transport, 3 runs (10 atoms, 16 bands): from 10 s to 12 s (both of those: 341 irreducible k-points) on 4 vCPUs (AMD EPYC), summing to 32 s.", "BoltzTraP2, band interpolation and search for valleys (10 atoms, 16 bands, 202 irreducible k-points): 3 s on 4 vCPUs (AMD EPYC).", "Together these used 54 vCPU-minutes."]}}